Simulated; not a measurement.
{"formula": "Na3Tb3ZrS8", "space_group": "R-3m", "property": "effective masses", "method": {"name": "r²SCAN without spin–orbit coupling or phonons, as the bare bands' conductivity masses, averaged over each edge's carriers at 300 K", "program": "Our DFT code and BoltzTraP2 26.3.1", "known_error": "We have no test with 4f electrons in the core, and in our tests against HSE06 with spin–orbit coupling, r²SCAN's mean masses were 8% off for the electrons of 12 semiconductors and 13% off for the holes of nine, which were mostly too light."}, "notes": ["A carrier's mass is the harmonic mean over directions.", "The distance to the next band is the least at one k-point, among the states within 0.1 eV of the edge.", "Real 4f levels, which are left out, can lie within the gap, and then take the place of a band edge.", "Spin–orbit coupling splits a degenerate valence top, and can make the holes' density-of-states mass lighter.", "The remaining notes are on the crystal's structure and ground state.", "Tb is calculated as trivalent, with its 4f electrons held in the core, so their moment and levels are left out. Its PAW file is pslibrary's, regenerated with an added f projector that was set by agreement with VASP.", "The gap in r²SCAN is usually too narrow, but the 4f levels that are left out, above all Pr's and Tb's, can really lie inside a wide gap, and make the real one narrower still."], "structure": {"cell": {"a": 7.874, "c": 19.981}, "sites": [["Na", "9d", 0.5, 0, 0.5], ["Tb", "9e", 0.5, 0, 0], ["Zr", "3a", 0, 0, 0], ["S", "6c", 0, 0, 0.2568], ["S", "18h", 0.1578, 0.8422, 0.073]], "relaxed_in": "r²SCAN", "starting_structure": "a calculated one from the Alexandria database"}, "values": {"electron_mass_mₑ": 0.77, "electron_masses_by_direction_mₑ": {"in the ab plane": 0.59, "along c": 1.8}, "electron_density_of_states_mass_mₑ": 0.79, "effective_density_of_conduction_states_at_300_K_per_cm3": 1.8e+19, "conduction_bottom_at": "Γ", "distance_to_the_next_conduction_band_eV": 0.12, "hole_mass_mₑ": 0.99, "hole_masses_by_direction_mₑ": {"in the ab plane": 0.74, "along c": 3.0}, "hole_density_of_states_mass_mₑ": 2.4, "effective_density_of_valence_states_at_300_K_per_cm3": 9.2e+19, "valence_top_at": "Γ", "distance_to_the_next_valence_band_eV": 0.0}, "ground_state": {"method": "r²SCAN", "program": "our DFT code", "energy_above_hull_meV_per_atom": 0, "magnetic_order_without_4f_moments": "none"}, "notes_on_the_results": {"notes": ["Two bands meet at the valence top, to within 5 meV."]}, "run_times": {"this_property": ["Our DFT code, r²SCAN single point with band energies (15 atoms, 3×3×3 k-mesh, bands at 28 k-points): 19 s on 4 vCPUs (Intel Xeon).", "Our DFT code, r²SCAN single point with band energies, 5 runs (15 atoms, 3×3×3 k-mesh): from 11 s (bands at 63 k-points) to 31 s (bands at 320 k-points) on 16 vCPUs (Intel Xeon), summing to 2.1 min.", "BoltzTraP2, band interpolation and Boltzmann transport (15 atoms, 6 bands, 481 irreducible k-points): 15 s on 4 vCPUs (AMD EPYC).", "Together these used 36 vCPU-minutes."]}}